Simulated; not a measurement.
{"formula": "LaPt3Zn2", "space_group": "P6/mmm", "property": "orbital make-up of the electronic states", "method": {"name": "r²SCAN, with Löwdin's projections of the states", "program": "our DFT code", "known_error": "In our tests on 61 crystals, our DFT code and VASP agreed within 0.05 eV on a centre and 1 point on a share nine times in ten, but another choice of orbitals often changes a share by 10 to 60% of itself, and typically moves a centre by 0.1 eV, or by 0.3 for an early metal's d and 0.7 for a metal's p."}, "notes": ["Our DFT code projects the states on free atoms' orbitals, made orthogonal by Löwdin's method, and our own script averages over energy, so counts and shares are approximate.", "A shell's centre is the mean energy of the middle 80% of its filled states, over all its element's atoms, and its marks are the means around their 10% and 90% points. Its count includes its share of the bonds, so a formally empty shell has one too.", "In our tests against measurement (in arXiv:1505.05245 and arXiv:2007.11150), r²SCAN put the d states of Zn and Cd 1.6 to 3.2 eV too high.", "Energies are from the Fermi level, and states are counted down to −12 eV, or −17 for La 5d and Zn 3d. A shell may have gaps between its marks, so its centre is a mean and needn't be a level. Weight in a distant band can pull a mark far out, and the centre too.", "Densities of states are of both spins, and are converged to about 5%, except beside narrow peaks and in dips. Those at the Fermi level are averaged over about 0.1 eV, so beside a steep edge they take in its tail.", "The d shell of La is wide enough to take in part of the neighbours' states, so its weight in the filled states and at the Fermi level can be too high.", "The f shell of La is empty in the free atom, so its count is mixed in from other states, and its weight in the filled states and at the Fermi level depends much on the projection.", "These states are calculated without spin–orbit coupling, which would split Pt 5d."], "caution": "Some of these results are doubtful; see the notes after them.", "structure": {"cell": {"a": 5.58, "c": 3.996}, "sites": [["La", "1a", 0, 0, 0], ["Pt", "3g", 0.5, 0, 0.5], ["Zn", "2c", "1/3", "2/3", 0]], "relaxed_in": "r²SCAN", "starting_structure": "a calculated one from the Open Quantum Materials Database"}, "values": {"filled_shells": {"La 5d": {"electrons_per_atom": 2.2, "centre_eV": -3.23, "lower_mark_eV": -6.8, "upper_mark_eV": -0.4}, "La 4f": {"electrons_per_atom": 0.2, "centre_eV": -2.4, "lower_mark_eV": -5.4, "upper_mark_eV": -0.2}, "Pt 5d": {"electrons_per_atom": 9.1, "centre_eV": -3.52, "lower_mark_eV": -5.9, "upper_mark_eV": -1.8}, "Zn 3d": {"electrons_per_atom": 9.9, "centre_eV": -7.57, "lower_mark_eV": -7.9, "upper_mark_eV": -6.5}}, "states_at_the_fermi_level_per_eV_per_atom": 0.39, "mean_states_per_eV_per_atom_in_ranges_from_the_fermi_level": {"−1.5 to 0 eV": 0.37, "−0.3 to 0 eV": 0.32, "0 to 0.3 eV": 0.39, "0 to 1.5 eV": 0.55}, "shares_at_the_fermi_level_percent": {"La 5d": 25, "Pt 5d": 25, "La 4f": 5, "Zn 3d": 1, "the rest": 43}, "states_at_the_fermi_level_per_eV_per_atom_of_its_element": {"La 5d": 0.6, "La 4f": 0.12, "Pt 5d": 0.2, "Zn 3d": 0.014}}, "ground_state": {"method": "r²SCAN", "program": "our DFT code", "energy_above_hull_meV_per_atom": 0, "magnetic_order": "none"}, "notes_on_the_results": {"notes": ["Within 1.5 eV of the Fermi level the density of states, per eV and atom and averaged over about 0.1 eV, is highest (1.29) at the upper end of that range. Within 1.5 eV of the Fermi level it is lowest (0.28) at −1.30 eV.", "The rest of the states lies in shells that aren't named, such as most elements' outer s, or in no orbital, as between the atoms. At the Fermi level it is so large that the named shells are a poor description. Most metals' empty p shells aren't projected on, so their neighbours' counts and shares take in part of that weight."]}, "run_times": {"this_property": ["Our DFT code, r²SCAN single point with density of states (6 atoms, 576 k-points, 3,332-point k-mesh for the density of states): 33 s on 4 vCPUs (AMD EPYC)."]}}